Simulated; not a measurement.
{"formula": "Pd2HfAl", "space_group": "Fm-3m", "property": "sound speeds, the Debye temperature, and rough estimates of the thermal conductivity", "method": {"name": "Christoffel's equation for sound, starting from the crystal as relaxed in LDA", "program": "dft", "run_in": "LDA", "by_quantity": ["Debye temperature, longitudinal speed of sound, transverse speed of sound: LDA, from the elastic constants"], "in_general": "The elastic constants, from strained cells in the ground state's own method, give the speeds and the Debye temperature. Cahill's model gives the conductivity of a glass, and Slack's formula a rough one for the crystal, with no scattering calculated and the anharmonicity guessed from Poisson's ratio. In our test on 51 measured crystals, with r²SCAN's elastic constants, Slack's was typically off by a factor of 2.6, either way. The ground state's own program gives the stresses. Our own scripts fit the elastic constants to them, and apply the published formulas."}, "caution": "Some of these results are doubtful; see the notes after them.", "structure": {"cell": {"a": 6.3}, "sites": [["Pd", "8c", 0.25, 0.25, 0.25], ["Hf", "4a", 0, 0, 0], ["Al", "4b", 0.5, 0.5, 0.5]], "relaxed_in": "LDA", "starting_structure": "a calculated one from the Materials Project"}, "values": {"longitudinal_sound_speed_of_a_polycrystal_in_km/s": 4.32, "shear_sound_speed_of_a_polycrystal_in_km/s": 1.28, "Debye_mean_of_the_sound_speeds_in_km/s": 1.45, "highest_sound_speed_in_any_direction_in_km/s": 4.33, "lowest_sound_speed_in_any_direction_in_km/s": 1.24, "acoustic_impedance_of_a_polycrystal_in_MRayl": 48.0, "Debye_temperature_from_the_elastic_constants_in_K": 173, "least_lattice_thermal_conductivity_at_300_K_by_Cahill's_model_in_W/(m_K)": 0.57, "lattice_thermal_conductivity_at_300_K_by_Slack's_formula_in_W/(m_K)": null}, "notes_on_the_results": {"notes": ["Sound, from the elastic constants by the DFT code's LDA: in a polycrystal 4.32 km/s lengthwise and 1.28 in shear, from a bulk modulus of 184 GPa, a shear modulus of 18.1 GPa and a density of 11.11 g/cm³. Its acoustic impedance is 48.0 MRayl.", "The three waves' speeds in km/s are 4.31, 1.30 and 1.30 along a. Over all directions they range from 1.24 to 4.33.", "Debye temperature: 173 K, from a mean speed of 1.45 km/s, which is over the single crystal's directions and weights the slowest waves most.", "Cahill's model gives 0.57 W/(m K) at 300 K for the conductivity that its lattice would have as a glass, which is roughly the least that it could have.", "In LDA it is a metal, whose electrons carry and scatter heat, so Slack's estimate is left out.", "A strain moves atoms by up to 0.07 Å, so a constant may depend on the strain's size."]}, "run_times": {"this_calculation": ["LDA relaxation in a fixed cell for the elastic constants, 2 runs (4 atoms, 17×17×17 k-mesh, 5 steps): 39 to 47 s each on 16 vCPUs.", "LDA relaxation in a fixed cell for the elastic constants (4 atoms, 17×17×17 k-mesh, 1 step): 7 s on 4 vCPUs (Intel Xeon).", "LDA single point for the elastic constants (4 atoms, 17×17×17 k-mesh): 5 s on 4 vCPUs (Intel Xeon).", "Together these used 24 vCPU-minutes."]}}